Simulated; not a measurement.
{"material": "amorphous SiO₂/largely crystalline HfO₂ with an oxide layer of 75% Ga and 25% C", "family": "dipole layers between amorphous silica and largely crystalline hafnia", "design": {"dopant": "C", "codopant": "Ga", "share": 75}, "added_cations_1e14_per_cm2": {"C": 1.81, "Ga": 5.44}, "method": "Learned potentials made this structure. NEP89 quenched the two films, and PET-MAD relaxed them, and then, with every mass set to 25 u, melted the middle of the stack at 5000 K, held it at 3200 K for 4.5 ps, cooled it to 1400 K in 9 ps and then to 100 K, and relaxed it. r²SCAN at 500 eV (PAW, Γ point, dipole correction) then relaxed it for up to 12 steps, towards 0.12 eV/Å. Atoms tagged 0 stayed where the potentials put them, and those tagged 2 moved as one body. The undoped stacks' and crystalline oxides' values were calculated beforehand in the DFT code, with the same PAW files. A threshold shift is the vacuum step of a blank, which is the same stack with a layer of HfO₂, less this stack's. In trials with C alone, no chain of bonds joined the silica to the hafnia in 12 of 16 cells. The shift of such a cell is that of two separate faces with the oxide between them, and not of a bonded gate stack. About half of the carbon was free CO₂.", "check_against_measurements": "This method missed its check: for six elements, differences between mean shifts were 0.32 V off, where 0.25 was allowed and predicting no change gives 0.44. That supports a large change's direction, and not its size. The other quantities are unchecked. No measured shift was compared for C. No measured shift was compared for Ga.", "limits": "There is no silicon channel, gate metal or fixed charge, and the layer was put at the interface by hand. The potentials have no explicit long-range electrostatics. PET-MAD's energies favour large dipoles more than r²SCAN's do, so it probably exaggerates differences between layers. The slab's free faces can set its gap. The melt's height is fixed by an assumed volume for each oxide, which the added thickness mostly repeats.", "note": "This is one small glass. Its step scatters from glass to glass by 0.6 to 1.2 V, depending on the layer, so only the mean of many is a prediction. A state's shares are as the DFT code divides it among the atoms, and another division would give other shares.", "zero_of_the_shifts": "The blank only adds HfO₂ to HfO₂, which should shift nothing, yet its vacuum step lies 0.26 ± 0.05 V from that of the stack with no layer, for an unknown cause. So the zero of these shifts is unsure by about that much, and those from the blank were mostly more negative than the measured ones.", "threshold_shift_of_all_cells_V": {"mean": 0.051, "standard_error": 0.082, "cells": 126, "mean_from_the_stack_with_no_layer": 0.314}, "r2SCAN": {"vacuum_step_hafnia_less_silica_eV": -1.85, "slab_gap_eV": 4.105, "highest_filled_state_shares": {"O": 0.95, "Si": 0.01, "Hf": 0.0, "Ga": 0.04, "C": 0.0}, "lowest_empty_state_shares": {"O": 0.39, "Si": 0.0, "Hf": 0.6, "Ga": 0.0, "C": 0.0}, "threshold_shift_V": 0.148, "largest_force_left_eV_per_angstrom": 0.055, "dopants": {"C": {"effective_coordination_number": 2.49, "oxygen_bond_angstrom": 1.22, "share_of_its_oxygens_on_Si": 0.0, "share_of_its_oxygens_on_Hf": 0.4}, "Ga": {"effective_coordination_number": 3.86, "oxygen_bond_angstrom": 1.853, "share_of_its_oxygens_on_Si": 0.52, "share_of_its_oxygens_on_Hf": 0.33}}, "Si_O_Si_bridges": 40, "oxygens_on_one_Si": 16, "O_O_bonds": 0}, "structure_from_the_learned_potentials": {"cell_angstrom": [10.5, 10.5, 29.0], "elements": "O O O O O Si Si Si Si O Si Si O O O O O O O O Si Si O O Si Si O O O O Si O O Si Si O O Si O O Si Si Si Si O Si O O O O O O Si Si O O O Si O O O O O Si O O O O O Si O O Hf O Hf Hf Hf Hf O O O O O O O O O O O Hf O O O O O O O O O O O O O O Hf Hf Hf O O O O O Hf Hf Hf O O O O O Hf Hf Hf Hf Hf Hf O Hf O Hf Hf O O O O O Hf Hf O O Hf O O O O O Ga O O C O C O O O O Ga O Ga Ga O Ga O O Ga", "tags": "011010011110010011100101011000111100001111111011100001110000000000111001221111211121211221222121121212211212212121211212122122221122111121222112111111111111111111111", "positions_angstrom": [[1.5, 6.109, 8.634], [0.237, 2.361, 11.085], [0.364, 10.228, 11.573], [9.453, 1.032, 5.307], [10.118, 7.89, 12.502], [4.208, 8.184, 6.312], [9.647, 2.476, 6.102], [8.917, 5.258, 11.191], [0.635, 8.619, 11.496], [3.815, 9.406, 10.564], [6.849, 4.125, 9.445], [3.072, 6.487, 8.5], [7.533, 4.379, 8.003], [0.72, 0.116, 16.72], [8.498, 3.562, 5.688], [2.8, 2.696, 7.626], [2.207, 1.33, 9.898], [2.002, 2.162, 17.703], [4.792, 7.41, 12.118], [9.347, 2.106, 7.665], [7.524, 4.675, 6.417], [3.071, 1.986, 16.493], [7.769, 8.031, 7.746], [5.792, 5.314, 10.069], [6.704, 9.218, 7.775], [0.138, 6.878, 9.016], [8.156, 3.385, 13.82], [3.265, 4.152, 5.542], [8.193, 6.123, 6.032], [9.105, 8.671, 5.506], [1.86, 2.439, 11.023], [2.14, 2.14, 15.135], [9.137, 0.62, 9.819], [8.259, 1.763, 13.807], [9.963, 10.041, 5.818], [0.976, 9.902, 5.299], [5.645, 8.907, 6.59], [2.952, 1.328, 8.49], [5.695, 0.603, 11.165], [2.352, 1.916, 12.474], [9.425, 4.421, 13.998], [3.564, 7.936, 11.166], [9.877, 0.973, 11.212], [2.614, 1.177, 13.852], [9.721, 5.898, 9.926], [2.338, 2.895, 6.069], [6.697, 1.242, 13.998], [3.534, 6.79, 10.014], [9.864, 4.748, 12.417], [3.351, 7.867, 7.665], [0.69, 3.065, 5.937], [9.98, 10.101, 7.44], [4.397, 5.188, 6.18], [5.02, 10.309, 9.956], [5.99, 9.198, 9.24], [8.059, 4.028, 10.528], [5.934, 4.643, 5.977], [2.359, 10.478, 5.914], [3.961, 5.355, 7.748], [3.424, 9.337, 5.492], [2.252, 0.192, 7.546], [2.692, 1.472, 5.319], [4.458, 0.77, 8.754], [8.807, 7.499, 6.639], [10.143, 7.243, 7.502], [4.354, 6.725, 5.565], [0.397, 8.195, 9.932], [10.42, 3.636, 15.001], [5.726, 2.986, 9.413], [9.003, 0.622, 8.222], [7.481, 0.161, 7.792], [2.134, 8.098, 11.915], [3.999, 5.056, 23.272], [5.149, 3.305, 23.697], [8.437, 8.583, 19.604], [5.579, 3.066, 18.157], [0.096, 6.604, 18.205], [2.897, 8.337, 19.535], [10.399, 3.315, 23.701], [0.76, 7.787, 15.407], [3.993, 6.528, 19.301], [9.453, 3.549, 20.017], [2.707, 3.313, 23.648], [6.956, 3.021, 19.736], [5.47, 5.057, 21.883], [1.898, 10.28, 14.113], [9.16, 5.374, 17.782], [5.469, 8.558, 21.881], [10.396, 10.314, 23.696], [5.939, 10.258, 18.269], [7.954, 10.312, 23.647], [7.996, 8.562, 21.689], [5.47, 1.56, 21.878], [1.619, 3.287, 20.128], [2.704, 10.31, 23.644], [9.247, 1.99, 17.746], [1.886, 8.49, 17.849], [2.748, 1.565, 21.689], [1.898, 10.334, 19.789], [2.747, 8.564, 21.684], [7.099, 8.505, 18.115], [5.146, 10.309, 23.694], [5.144, 6.807, 23.696], [6.35, 4.986, 18.11], [10.446, 2.027, 16.221], [1.335, 10.315, 22.171], [2.818, 1.769, 19.567], [7.998, 5.061, 21.692], [10.395, 6.811, 23.697], [5.779, 9.43, 15.907], [7.952, 6.815, 23.647], [9.097, 5.874, 14.611], [6.588, 3.309, 22.171], [8.716, 1.82, 19.66], [1.338, 3.315, 22.173], [7.009, 10.371, 19.942], [6.845, 6.803, 20.046], [7.999, 1.564, 21.69], [4.666, 1.191, 19.028], [7.956, 3.312, 23.648], [2.582, 5.006, 19.497], [3.997, 8.558, 23.27], [9.247, 8.562, 23.275], [8.2, 5.02, 19.473], [6.584, 6.809, 22.172], [9.25, 5.061, 23.276], [2.703, 6.814, 23.64], [4.002, 1.558, 23.272], [3.652, 0.453, 16.422], [1.979, 9.239, 15.819], [6.586, 10.31, 22.171], [0.219, 8.564, 21.885], [6.342, 1.337, 17.012], [9.626, 10.413, 19.692], [1.514, 6.841, 20.021], [4.325, 2.983, 16.516], [9.251, 1.564, 23.276], [5.736, 6.919, 18.36], [0.22, 1.568, 21.885], [2.748, 5.059, 21.687], [1.333, 6.813, 22.168], [8.416, 8.65, 14.598], [4.014, 3.583, 19.265], [0.218, 5.063, 21.883], [3.844, 8.468, 15.294], [4.264, 1.056, 13.916], [4.532, 3.749, 10.614], [1.582, 5.306, 17.887], [4.596, 8.842, 18.635], [7.715, 8.83, 13.678], [9.816, 8.482, 18.078], [4.982, 8.379, 15.83], [7.838, 6.337, 11.809], [2.698, 3.76, 10.621], [9.377, 6.735, 19.884], [9.198, 1.175, 14.964], [5.482, 1.696, 12.567], [5.164, 3.42, 12.271], [0.45, 9.931, 18.426], [6.122, 6.458, 11.44], [8.752, 1.19, 12.363], [5.41, 0.79, 15.437], [5.384, 7.28, 16.319], [7.006, 9.026, 12.799], [10.07, 7.3, 14.185]]}, "structure_after_r2SCAN": {"cell_angstrom": [10.5, 10.5, 29.0], "elements": "O O O O O Si Si Si Si O Si Si O O O O O O O O Si Si O O Si Si O O O O Si O O Si Si O O Si O O Si Si Si Si O Si O O O O O O Si Si O O O Si O O O O O Si O O O O O Si O O Hf O Hf Hf Hf Hf O O O O O O O O O O O Hf O O O O O O O O O O O O O O Hf Hf Hf O O O O O Hf Hf Hf O O O O O Hf Hf Hf Hf Hf Hf O Hf O Hf Hf O O O O O Hf Hf O O Hf O O O O O Ga O O C O C O O O O Ga O Ga Ga O Ga O O Ga", "tags": "011010011110010011100101011000111100001111111011100001110000000000111001221111211121211221222121121212211212212121211212122122221122111121222112111111111111111111111", "positions_angstrom": [[1.5, 6.109, 8.634], [0.248, 2.425, 10.987], [0.427, 10.281, 11.529], [9.453, 1.032, 5.307], [10.212, 8.02, 12.625], [4.208, 8.184, 6.312], [9.647, 2.476, 6.102], [8.907, 5.297, 11.113], [0.676, 8.667, 11.513], [3.814, 9.451, 10.548], [6.828, 4.151, 9.432], [3.072, 6.487, 8.5], [7.533, 4.379, 8.003], [1.018, 0.338, 16.591], [8.498, 3.562, 5.688], [2.8, 2.696, 7.626], [2.249, 1.377, 9.909], [2.322, 2.382, 17.614], [4.848, 7.495, 12.07], [9.347, 2.106, 7.665], [7.524, 4.675, 6.417], [3.324, 2.185, 16.364], [7.769, 8.031, 7.746], [5.804, 5.383, 10.024], [6.704, 9.218, 7.775], [0.143, 6.887, 9.006], [8.262, 3.489, 13.777], [3.265, 4.152, 5.542], [8.193, 6.123, 6.032], [9.105, 8.671, 5.506], [1.867, 2.54, 10.961], [2.341, 2.302, 15.038], [9.152, 0.606, 9.809], [8.366, 1.87, 13.731], [9.963, 10.041, 5.818], [0.976, 9.902, 5.299], [5.645, 8.907, 6.59], [2.952, 1.328, 8.49], [5.794, 0.588, 11.108], [2.352, 2.069, 12.425], [9.53, 4.527, 13.88], [3.586, 7.978, 11.146], [9.935, 1.015, 11.156], [2.74, 1.31, 13.753], [9.678, 5.884, 9.818], [2.338, 2.895, 6.069], [6.803, 1.373, 13.878], [3.537, 6.808, 10.015], [9.915, 4.837, 12.3], [3.351, 7.867, 7.665], [0.69, 3.065, 5.937], [9.98, 10.101, 7.44], [4.397, 5.188, 6.18], [5.043, 10.312, 9.934], [5.986, 9.168, 9.236], [8.02, 4.047, 10.534], [5.934, 4.643, 5.977], [2.359, 10.478, 5.914], [3.961, 5.355, 7.748], [3.424, 9.337, 5.492], [2.252, 0.192, 7.546], [2.692, 1.472, 5.319], [4.458, 0.77, 8.754], [8.807, 7.499, 6.639], [10.143, 7.243, 7.502], [4.354, 6.725, 5.565], [0.386, 8.167, 9.981], [10.622, 3.754, 14.777], [5.685, 3.035, 9.396], [9.003, 0.622, 8.222], [7.481, 0.161, 7.792], [2.174, 8.136, 11.921], [4.438, 5.377, 23.1], [5.588, 3.626, 23.524], [8.826, 8.857, 19.423], [5.956, 3.345, 17.926], [0.513, 6.942, 17.887], [3.311, 8.622, 19.39], [10.838, 3.635, 23.528], [0.879, 7.827, 15.587], [4.413, 6.828, 19.169], [9.851, 3.845, 19.806], [3.146, 3.633, 23.475], [7.328, 3.31, 19.526], [5.909, 5.377, 21.71], [2.004, 10.42, 14.042], [9.579, 5.676, 17.539], [5.908, 8.878, 21.708], [10.835, 10.634, 23.523], [6.329, 10.536, 18.107], [8.393, 10.633, 23.474], [8.435, 8.882, 21.516], [5.909, 1.88, 21.706], [2.047, 3.616, 19.965], [3.143, 10.63, 23.471], [9.52, 2.258, 17.556], [2.272, 8.777, 17.719], [3.187, 1.885, 21.516], [2.303, 10.637, 19.649], [3.186, 8.884, 21.511], [7.491, 8.792, 17.912], [5.585, 10.629, 23.521], [5.583, 7.127, 23.523], [6.747, 5.276, 17.914], [10.658, 2.165, 16.003], [1.774, 10.635, 21.998], [3.246, 2.09, 19.41], [8.436, 5.381, 21.519], [10.834, 7.131, 23.524], [5.978, 9.616, 15.705], [8.391, 7.136, 23.474], [9.181, 5.953, 14.538], [7.027, 3.629, 21.999], [9.076, 2.12, 19.491], [1.777, 3.636, 22.0], [7.414, 10.669, 19.768], [7.273, 7.126, 19.862], [8.438, 1.884, 21.518], [5.084, 1.499, 18.875], [8.395, 3.633, 23.475], [2.978, 5.327, 19.315], [4.436, 8.878, 23.097], [9.686, 8.882, 23.102], [8.639, 5.33, 19.245], [7.023, 7.129, 21.999], [9.689, 5.381, 23.103], [3.142, 7.134, 23.467], [4.441, 1.879, 23.099], [3.884, 0.642, 16.304], [2.176, 9.368, 15.722], [7.024, 10.63, 21.998], [0.658, 8.884, 21.712], [6.639, 1.554, 16.786], [10.023, 10.746, 19.591], [1.933, 7.151, 19.853], [4.603, 3.154, 16.335], [9.69, 1.884, 23.103], [6.132, 7.199, 18.189], [0.659, 1.888, 21.712], [3.187, 5.379, 21.514], [1.772, 7.133, 21.995], [8.598, 8.728, 14.75], [4.402, 3.896, 19.019], [0.657, 5.383, 21.71], [4.027, 8.626, 15.183], [4.369, 1.138, 13.763], [4.504, 3.86, 10.567], [2.025, 5.656, 17.686], [4.992, 9.13, 18.473], [7.875, 8.882, 13.836], [10.216, 8.842, 17.959], [5.193, 8.569, 15.679], [7.879, 6.422, 11.722], [2.682, 3.868, 10.54], [9.799, 7.02, 19.636], [9.33, 1.279, 14.87], [5.587, 1.769, 12.427], [5.178, 3.483, 12.195], [0.843, 10.276, 18.352], [6.17, 6.573, 11.35], [8.826, 1.272, 12.301], [5.565, 0.966, 15.298], [5.624, 7.482, 16.172], [7.154, 9.041, 12.958], [10.204, 7.38, 14.288]]}, "run_times": ["melt and quench of 2 cells with the learned potential PET-MAD, 64 runs (165 atoms): 2,053 to 5,381 s each on 4 vCPUs (AMD EPYC, Intel Xeon).", "r²SCAN relaxation, 126 runs (165 atoms): 139 to 1,157 s each on 16 vCPUs (AMD EPYC, Intel Xeon).", "HSE06 single point, 4 runs (165 atoms): 400 to 751 s each on 16 vCPUs (AMD EPYC, Intel Xeon)."]}